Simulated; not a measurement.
{"title": "The resistivity that dilute N adds to Au", "method": "Plane-wave PAW DFT in our DFT code, at 570 eV with a Fermi–Dirac smearing of 0.1 eV. In a small cell of 64 sites, r²SCAN relaxed each defect from one or more shaken starts with no symmetry, and the lowest end was searched for lower electronic and magnetic states in each functional but LAK, which is run without spin, and only where r²SCAN finds no moment. A moment that gains under 0.01 eV is dropped. That form, and up to two within 0.2 eV of it, were then relaxed with their symmetry held in a large cell of 216 sites at the crystal's own lattice, which chose between them. The resistivity is that of a lone defect in the infinite metal, to all orders in the large cell's self-consistent potential (on 3×3×3 k-points), and is averaged over its equivalent sites and orientations. One at.% is one defect for each 100 of the crystal's atoms. PBEsol, RPBE and LAK take the same structure, scaled to their own volume of the crystal. It's the cold, dilute limit, with no phonons, clusters or Kondo effect, and with no spin–orbit coupling unless that is named.", "our tests": "In our r²SCAN tests on about ten symmetric defects in six good metals, a denser mesh or a smearing of 0.04 eV changed the resistivity by at most 2%, and a cell of half the size by at most 4% (or 5% for one very weak scatterer). On 28 impurities' places, about twice as many fresh starts of the same kinds found nothing lower by more than about 0.01 eV, but other kinds of start often did. The functionals' spread is no bound on the error. Every guest between the sites also had a separate search, which began with it in a host atom's place. That found a lower form for about one in twelve, all in compounds, and their records give that form or tell of it. About half of all the guests between the sites also had a wider search in VASP, which led to a form lower than ours for about 4% of them, so some of the rest probably have one too. Where H, B, C, N, O, F, P, S, Cl or Ar stands for a host atom, it was also searched from farther off that site. That found a lower form or pair at about one site in five, as their records say. Other guests had that search only in a few roomy hosts. About 600 of the searched sites also had a wider search in VASP, which led to a still lower form or pair at about 4% of them, so some of the rest probably have one too.", "lab check": "This method passed its lab check on elemental metals. The main method differed from the measured residual resistivities of 67 solutes and vacancies, in 12 elemental metals, by 30% on average, where our limit for passing is 35%. The 6 vacancies were off by a factor of 1.6 on average (5 too high), and the 12 solutes in cobalt by a factor of 1.6 on average (11 too low). The worst was a magnetic solute, too low by a factor of 4.9 in r²SCAN, but within a quarter in three other functionals. The main method differed from 6 less certain values, among them Ru's only two, by a factor of 2.3 on average. We found no measurement for Rh, Ir or a compound.", "host": {"formula": "Au", "structure": "fcc", "space group": "Fm-3m (225)", "a, b and c in r²SCAN, Å": [4.124, 4.124, 4.124]}, "defects": [{"defect": "N between the sites", "the added resistivity in the dilute limit, in µΩ·cm per at.%, as a mean over directions": {"r²SCAN": 9.71, "PBEsol": 9.79, "RPBE": 9.77, "LAK": 9.52}, "the methods' range, as % of their mean": 3, "that resistivity from the small cell, in r²SCAN": {"relaxed": 9.76, "relaxed, with spin–orbit coupling": 9.96}, "the relaxed defect, in r²SCAN": {"nearest atoms' distances from it, Å (and those of their sites in the perfect crystal)": ["4 Au at 2.07 (1.79)"], "largest move of a host atom, Å": 0.29, "swelling of the crystal at a fixed number of sites, Å³, from the stress": 14.7, "Bader charge, e": -0.79}, "search": {"starts": 4, "of which ended in this form": 3, "next lowest ends, in r²SCAN": [{"eV higher, in the small cell": 0.52, "nearest atoms": {"Au": 6}, "shortest distance, Å": 2.23}]}}, {"defect": "N bound to a vacancy on the Au site", "the added resistivity in the dilute limit, in µΩ·cm per at.%, as a mean over directions": {"r²SCAN": 10.5, "PBEsol": 10.6, "RPBE": 10.7, "LAK": 10.3}, "the methods' range, as % of their mean": 4, "that resistivity from the small cell, in r²SCAN": {"relaxed": 10.5, "with the host's atoms left on their sites": 10.6, "relaxed, with spin–orbit coupling": 10.6}, "the relaxed defect, in r²SCAN": {"nearest atoms' distances from it, Å (and those of their sites in the perfect crystal)": ["3 Au at 2.08 (1.98)"], "largest move of a host atom, Å": 0.13, "distance from the site's middle, Å": 1.34, "swelling of the crystal at a fixed number of sites, Å³, from the stress": 0.1, "Bader charge, e": -0.69}, "search": {"starts": 4, "of which ended in this form": 2, "next lowest ends, in r²SCAN": [{"eV higher, in the small cell": 0.27, "nearest atoms": {"Au": 4}, "shortest distance, Å": 2.23}]}}], "where it sits": {"about": "Each place's energy over the lowest one's, in eV, with any host atom that it replaces returned to the crystal. Vibrations are left out, and this doesn't say how much dissolves.", "between the sites": {"r²SCAN": 0.0, "PBEsol": 0.0, "RPBE": 0.0}, "bound to a vacancy on the Au site": {"r²SCAN": 0.38, "PBEsol": 0.37, "RPBE": 0.28}}, "series": ["The resistivity of N between the sites in conductors for wiring", "The resistivity of foreign atoms between the sites of Au", "The resistivity of N in place of an atom in conductors for wiring", "The resistivity of foreign atoms on the Au site of Au"], "structures, in r²SCAN": {"crystal": {"primitive vectors, Å": [[0.0, 2.0622, 2.0622], [2.0622, 0.0, 2.0622], [2.0622, 2.0622, 0.0]], "atoms, Å": ["Au 0 0 0"], "supercell, in primitive vectors": [[6, 0, 0], [0, 6, 0], [0, 0, 6]]}, "N between the sites": {"place in the crystal, Å": [1.031, 1.031, 1.031], "nearest atoms, from there": ["N 0 0 0", "Au -1.196 -1.196 -1.196", "Au 1.196 1.196 -1.196", "Au 1.196 -1.196 1.196", "Au -1.196 1.196 1.196", "Au 3.114 1.034 1.034", "Au -1.034 -3.114 1.034", "Au -1.034 1.034 -3.114", "Au 1.034 3.114 1.034", "Au -3.114 -1.034 1.034", "Au 1.034 1.034 3.114", "Au -1.034 -1.034 3.114", "Au -3.114 1.034 -1.034", "Au -1.034 3.114 -1.034", "Au 1.034 -1.034 -3.114", "Au 1.034 -3.114 -1.034", "Au 3.114 -1.034 -1.034"]}, "N bound to a vacancy on the Au site": {"place in the crystal, Å": [0.0, 0.0, 0.0], "nearest atoms, from there": ["N 0.773 0.773 0.773", "Au -2.003 -2.003 0.014", "Au -2.003 0.014 -2.003", "Au 0.014 -2.003 -2.003", "Au -0.01 -2.066 2.045", "Au -0.01 2.045 -2.066", "Au -2.066 -0.01 2.045", "Au -2.066 2.045 -0.01", "Au 2.045 -0.01 -2.066", "Au 2.045 -2.066 -0.01", "Au 2.102 2.102 -0.115", "Au 2.102 -0.115 2.102", "Au -0.115 2.102 2.102", "Au -4.11 0.001 0.001", "Au 0.001 -4.11 0.001", "Au 0.001 0.001 -4.11", "Au -0.018 -0.018 4.141", "Au -0.018 4.141 -0.018", "Au 4.141 -0.018 -0.018", "Au -4.094 -2.043 -2.043", "Au -2.043 -4.094 -2.043", "Au -2.043 -2.043 -4.094", "Au 4.111 2.044 2.044", "Au 2.044 4.111 2.044", "Au 2.044 2.044 4.111"]}}, "run_times": ["r²SCAN relaxation of the perfect crystal in our DFT code (1 atoms): 6 s on 8 vCPUs (AMD EPYC).", "r²SCAN relaxations from several starts, without symmetry, in our DFT code, 2 runs (64 to 65 atoms): 766 to 1,624 s each on 16 vCPUs (AMD EPYC).", "r²SCAN search for lower electronic states in our DFT code, 2 runs (64 to 65 atoms): 607 to 956 s each on 16 vCPUs (AMD EPYC 9R45, Intel Xeon).", "PBEsol stresses of the perfect crystal, for its volume, in our DFT code (1 atoms): 8 s on 8 vCPUs (AMD EPYC).", "PBEsol search for lower electronic states in our DFT code, 2 runs (64 to 65 atoms): 261 to 748 s each on 16 vCPUs (AMD EPYC, AMD EPYC 9755).", "RPBE stresses of the perfect crystal, for its volume, in our DFT code (1 atoms): 7 s on 8 vCPUs (AMD EPYC).", "RPBE search for lower electronic states in our DFT code, 2 runs (64 to 65 atoms): 279 to 489 s each on 16 vCPUs (AMD EPYC 9R45, Intel Xeon 6975P-C).", "r²SCAN relaxation in our DFT code (217 atoms): 600 s on 16 vCPUs (Intel Xeon).", "r²SCAN residual resistivity in our DFT code, 4 runs (64 to 217 atoms): 65 to 768 s each on 16 vCPUs (AMD EPYC 9R45, Intel Xeon 6975P-C, Intel Xeon Platinum 8488C).", "PBEsol residual resistivity in our DFT code (217 atoms): 989 s on 16 vCPUs (Intel Xeon).", "RPBE residual resistivity in our DFT code (217 atoms): 304 s on 16 vCPUs (AMD EPYC).", "LAK stresses of the perfect crystal, for its volume, in our DFT code (1 atoms): 8 s on 8 vCPUs (AMD EPYC).", "LAK residual resistivity in our DFT code, in which at least one calculation stopped for want of memory, 2 runs: 461 to 538 s each on 16 vCPUs (Intel Xeon 6975P-C, Intel Xeon Platinum 8488C).", "LAK residual resistivity in our DFT code, 2 runs (216 to 217 atoms): 33 to 34 s each on one H100.", "r²SCAN+SOC residual resistivity in our DFT code, 2 runs (64 to 65 atoms): 510 to 711 s each on 16 vCPUs (AMD EPYC, Intel Xeon 6975P-C).", "r²SCAN single point on the perfect supercell in our DFT code, 2 runs (64 to 216 atoms): 9 to 93 s each on 16 vCPUs (AMD EPYC, Intel Xeon).", "PBEsol single point on the perfect supercell in our DFT code (216 atoms): 62 s on 16 vCPUs (Intel Xeon).", "RPBE single point on the perfect supercell in our DFT code (216 atoms): 108 s on 16 vCPUs (Intel Xeon Platinum 8259CL).", "r²SCAN stresses of the perfect crystal, for its volume, in our DFT code (1 atoms): 6 s on 8 vCPUs (AMD EPYC).", "r²SCAN relaxation in our DFT code, in which at least one calculation stopped for want of memory: 1,145 s on 16 vCPUs (Intel Xeon 6975P-C).", "r²SCAN relaxation in our DFT code (216 atoms): 24 s on one H100.", "r²SCAN residual resistivity in our DFT code, in which at least one calculation stopped for want of memory: 1,783 s on 16 vCPUs (Intel Xeon).", "r²SCAN residual resistivity in our DFT code (216 atoms): 36 s on one H100.", "PBEsol residual resistivity in our DFT code, in which at least one calculation stopped for want of memory: 301 s on 16 vCPUs (AMD EPYC).", "PBEsol residual resistivity in our DFT code (216 atoms): 28 s on one H100.", "RPBE residual resistivity in our DFT code, in which at least one calculation stopped for want of memory: 1,339 s on 16 vCPUs (Intel Xeon).", "RPBE residual resistivity in our DFT code (216 atoms): 32 s on one H100."]}